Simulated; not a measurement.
{"film": "RuAl", "face": "RuAl(110)", "precursor": "Ru(tmm)(CO)3", "co_reactants": ["Al(N(CH3)2)3", "H2"], "abbreviations": {"tmm": "trimethylenemethane, C4H6"}, "about": "A calculated cycle of thermal atomic layer deposition (ALD), in growth on one face of the film itself, so it says nothing of nucleation on another material. Its values are calculated, and use a measurement only where they say so. The precursor and the process may never have been tried, and volatility wasn't calculated. * marks an adsorbed species, (g) a gas and (s) a solid. Formulas show which atoms are joined, and no multiple bonds.", "caveat": "In rev-vdW-DF2's tests of this slab with Cl, CO and an adatom, a finer k-mesh than the energies' moved an energy of adsorption by up to 0.007 eV (0.4%), a wider cell (where the site was the same) by 0.01 eV (0.6%), and more held layers by 0.05 eV (2.7%), where the percentages are of those energies' mean size. The clean slab has no moment in rev-vdW-DF2, but r²SCAN+rVV10 has a magnetic state that is 1 meV an atom lower, which isn't used.", "series": ["Thermal ALD on RuAl(110) with Al(N(CH3)2)3 and then H2, in which the metal's precursor changes", "Thermal ALD on RuAl(110) from Ru(tmm)(CO)3, in which the co-reactant changes", "Thermal ALD from Ru(tmm)(CO)3 and Al(N(CH3)2)3 and then H2, in which the film or its face changes"], "conditions": "Ru(tmm)(CO)3 at 10 Pa for 2 s, then Al(N(CH3)2)3 at 100 Pa for 10 s, then H2 at 100 Pa for 10 s, each followed by 5 s in vacuum. Single Al(N(CH3)2)3 units are in equilibrium with larger molecules, which are taken to land as such units with no barrier.", "method": {"slab": "The slab was cut from the crystal at rev-vdW-DF2's lattice (a = 2.993 Å), and is 6.3 Å thick, with its lowest 50% of atoms held and Al and Ru outermost. In rev-vdW-DF2 its surface energy is 42% above that of the lowest face that was tried, (100), at chemical potentials midway between those of the film's equilibria with its two neighbouring solids.", "dft": "Plane-wave PAW DFT in our DFT code. Each adsorbed fragment and each step was calculated alone on a slab about 11 to 14 Å wide. Learned potentials proposed poses and paths, and rev-vdW-DF2 gave the structures and the adsorbates' harmonic vibrations. r²SCAN+rVV10, optB88-vdW and RPBE are single points on those. optB88-vdW is close kin to rev-vdW-DF2, so their agreement shows little. RPBE has no dispersion, and can leave a molecule unbound on those structures, which acts as a false barrier to its landing, so its kinetics means little for bulky precursors.", "network": "The steps were listed by rule: the loss of each ligand, the scissions of small fragments, chosen transfers of H and of ligands, and the ways to volatile products. A step outside that list may be faster. A metal complex or silane that any of our cycles doses is taken only in the pose in which it lands, even where a step makes it on the face. Some have a form that is lower by 0.2 to about 2 eV, so such a step can be far too slow. A larger ligand breaks down only by the one or two routes that a rough search with the learned potential PET-MAD found easiest, and takes H in one order. That choice matters: for one Ru precursor, adding other cycles' carbon fragments cut the growth 7 to 600 times, and the precursor's own deposition thousands of times. The co-reactant by itself runs on all this cycle's steps, which depend on the precursor's ligands, so its own deposit, and whether growth counts as self-limited, can differ greatly between cycles on one face.", "rates": "Harmonic transition-state theory, on the adsorbates' own modes less a saddle's lowest, with those under 50 cm⁻¹ raised to that, and ideal gases with their full entropy. There's no tunnelling, and equivalent paths count once. Diffusion and a molecule's landing in its adsorbed state are assumed to have no barrier. An atom joins or leaves a solid, with no barrier, as a bare adatom. On a flat face a lone one usually lies well above the solid, so the last ligand may leave more easily at a real step or island. A metal atom can also do so with one of the face's O, as at a kink, and in a further run with one halogen. Either can give etching, which may or may not be real. Where DFT's layers of a compound film's own elements, or of Al or Zn, gather into islands, atoms also pass straight between those and the solids, which can speed etching as well as growth, though a step's values are a lone adatom's. Other atoms first have to leave theirs.", "simulation": "Our own mean-field rate equations, with 15 sites a nm² and nothing fitted to measurements, ran from the clean face for up to 100 cycles. Residues can go on building up for thousands, so even a growth that isn't marked as still changing may later fall, or stop. By-products never return, one with a metal, Si or B but no C or H leaves no faster than its vapour pressure in that functional allows (where it isn't also a reactant, and the calculated solids and 100 Pa of O2 can make it up; RPBE's is often many powers of ten above the others', and can give false etching), and the face keeps its structure. In a cycle, residues stay on top and block the face, and a solid that their chemical potentials favour is only noted. The precursor was also run by itself, on the steps that all its cycles on this face share, and once more with its metal's carbides, nitrides, oxides and phosphides free to grow and one atomic layer of the film within reach. Any carbon of its own can also become graphite, with no barrier, in a third such run, and in no other. In those three its own O, and its N except on a nitride, are crowded as its other fragments are. No other solid has a surface of its own, so the model can miss the growth of an oxide that ends a real window. The cycles ended sooner only where they repeated exactly, or were very slow to integrate. Any others are marked as still changing if their deposit varied by over 5% plus 0.005 atoms a nm² in the last 30, unless they swing. A swing's mean can depend on the time steps. The metal and each calculated compound of the film's two elements can grow, with no barrier to nucleation or to mixing, though a bare metal atom reaches a compound only through its pure solid, and one atomic layer of the earlier film can react in each cycle, or in the whole of a reactant's run by itself. Many windows rest on that depth. Bare foreign adatoms that are under 1e-20 a site name no solid, unless the face also holds islands of them, or bare carbon chains.", "crowding": "A fragment's binding weakens as in DFT's layers of it, or of one with the same two or more atoms other than H, and steeply beyond the densest, which a small cell can make too sharp for a large ligand. Any other, and NH3, is raised by the layer's spreading pressure times its van der Waals footprint, and if it's volatile by at most its binding. Any attraction in DFT's layers is left out, unless single atoms gather into islands. A gas with a calculated vapour pressure counts as volatile above 1e-4 Pa, a sharp switch that can itself start or stop the growth. Only this cycle's own layers lend their curves, so another cycle on this face may crowd the same fragment differently. A molecule that may lie on top of the layer takes almost no room, so one that evaporates slowly can pile up past a layer. A metal complex's saddle is raised as its reactants are, and any other by the mean of its two sides. There are no hydrogen bonds between unlike species, so NH3 and H2O are hindered too much. In 5678 of our rev-vdW-DF2 calculations of a fragment or a saddle in a layer of another, made after this rule was chosen, the mean rise was 0.52 eV, and 0.80 eV by this rule, whose mean error was 0.50 eV (77% of the rises' mean size). 40% of those layers were of O, CO, Cl or F, and 75% on pure metals. A full layer can jam, since a step's products need their whole size in it, which can give a false lack of growth. Growth can be very sensitive to those sizes: making one residue 7% smaller cut one cycle's a hundredfold, and giving fragments that differ only in H their own sizes, in place of one, moved some onsets by over 200 K, in several functionals alike. The model also assumes that H crowds only H, that bare metal atoms crowd only each other, that a co-reactant's own O, N, halogen, Si, B, Al or Zn species crowd only each other (but for O beside a halide or oxide precursor), and that all the rest crowd each other. In DFT's layers those groups do crowd each other. The assumption stands in for a real layer's defects and for reactions on top of it, so the groups' amounts can add up to more than a real face holds. One further run has a single group. Where a layer was calculated in two cells, and its lone fragment binds more strongly in the wider one than in the narrower, that gain is left out, as is any smaller repulsion."}, "checks_against_measurements": ["This model missed our pass mark against published processes (70% of each outcome right, and temperatures within 50 K, better than guessing their median and 75% in order). So did an earlier version, whose cases guided its changes. It ran at its own doses, on flat faces, and is fitted to no case, but wasn't built blind to any. Growth counted, self-limited or not, at any temperature that the paper tried, unless one foreign solid stayed favoured. The figures are rev-vdW-DF2's. Its new cases are too few for a pass. Of 6 processes that grew the metal, it grew it in 3, but all of those are just old cases with one more dose. In 6 that grew an oxide or a nitride, it grew no metal, but nothing else either. For 7 precursors, its temperatures of decomposition were a mean 219 K from the published ones (42% of the absolute temperature; +162 K with its sign), or 120 K (23%; +40 K) if their carbon can become graphite, against 85 K for guessing their median. Many of the published ones are only upper bounds, and one is disputed. On the old cases, which are no test of the changes, it grew the metal in 19 of the 24 that did (RPBE in 4, and rev-vdW-DF2 in 2 if every adsorbate crowds every other), and wrongly in 3 of the 11 that didn't. It was off by 78 K (16%; +58 K) in 18 lowest reported temperatures of growth, against 47 K for guessing, and by 267 K (50%; +255 K) in 8 of decomposition, or 126 K (24%; +37 K) with graphite, against 86 K. Temperatures outside 50 to 650 °C count as those ends, and without graphite 9 of the 15 precursors didn't decompose below 650 °C. Most of the processes that grew the metal burn the ligands of Ru, Rh or Ir, and none confirms the model's growth from a chloride, or of a silicide or an aluminide.", "The model also missed our pass mark on published processes for Co, Cu, Ni, Pt, W and four nitrides, with no silicide or aluminide among them. They were listed beforehand, but the model was then changed after runs on closely related cycles, and a few weren't calculated. In rev-vdW-DF2 it grew the metal in 13 of 15 that did (7 if every adsorbate crowds every other, and 4 in RPBE), though two of those were only a Cu precursor's own decomposition. The count stayed at 13 until more of nitrogen's steps were added, which made it 14, but that came after these results had been seen, so the gain is no test. It grew the metal in just 2 of 12 more that had been set aside as poorer tests. It grew a conducting nitride in 2 of 10 that did, and only from 450 °C. Of 28 that gave an oxide, another nitride or nothing, it wrongly grew the conductor in 11 (4 with that crowding), and nothing in 14. With O₂ or O₃ as the only co-reactant, all 12 processes of Co, Cu, Ni and W really gave oxides, but it gave the metal in 7. It was off by a mean 122 K (23% of the absolute temperature; +89 K with its sign) in 11 lowest reported temperatures of growth, most of all on the nitrides, against 79 K for guessing their median. In 11 temperatures of decomposition, many only bounds and none on Cu or Ni, it was off by 264 K (51%; +264 K), or 135 K (26%; +84 K) with graphite, against 66 K. Those figures count as 650 °C the 2 that didn't grow below that, and the 7 that didn't decompose (1 with graphite).", "Against the tabulated enthalpies of 26 whole reactions of 12 precursors (halides, carbonyls and RuO₄), for each molecule of precursor, the mean absolute error was 1.57 eV (47% of the mean size) in rev-vdW-DF2, 1.59 (47%) in r²SCAN+rVV10, 1.94 (57%) in optB88-vdW and 1.76 (52%) in RPBE. Every one was too far uphill in every method, so the methods' spread doesn't show this error. VASP repeated three of them in all but RPBE, and was a further 0.05 to 0.36 eV uphill (2% to 13% of the error). In rev-vdW-DF2, 93 differences between them of over 0.3 eV (5.1 on average) were 15% off, and 95% had the right sign. So rev-vdW-DF2 missed our pass mark (0.5 eV and 15%). For 3 that burn two precursors' ligands, the mean absolute error was 5.53 eV (8.9% of the mean size) in rev-vdW-DF2, 4.46 (7.1%) in r²SCAN+rVV10, 5.67 (9.1%) in optB88-vdW and 4.88 (7.8%) in RPBE. So rev-vdW-DF2 missed our pass mark (the same).", "Against 15 barriers of small molecules on Ru, Rh, Ir and NiAl, derived from measurements (three are those of functionals that match molecular beams, one of them RPBE), the mean absolute error was 0.41 eV (46% of the mean size) in rev-vdW-DF2, 0.50 (55%) in r²SCAN+rVV10, 0.35 (39%) in optB88-vdW and 0.16 (18%) in RPBE. On average rev-vdW-DF2 put the 7 from the gas 0.56 eV (77%) too low, the 5 splittings on the surface 0.29 eV (31%) too low and the 3 recombinations 0.28 eV (22%) too high. In rev-vdW-DF2, 29 differences between them of over 0.2 eV (0.87 on average) were 58% off, and 86% had the right sign. So rev-vdW-DF2 missed our pass mark (0.2 eV and 25%, with differences under 50% off and 85% right in sign). RPBE met it. Trends between faces are barely tested. No measured case had a halogen, a precursor or a large ligand, or was on Mo or a silicide.", "Against 9 binding energies of H, O and small molecules on Ru, Rh and Ir, derived from measurements, the mean absolute error was 0.33 eV (29% of the mean size) in rev-vdW-DF2, 0.49 (43%) in r²SCAN+rVV10, 0.33 (29%) in optB88-vdW and 0.29 (25%) in RPBE. In rev-vdW-DF2, all of them were too strong. RPBE's error is mostly that of NH₃ and two alkanes, which it binds too weakly or not at all. In rev-vdW-DF2, 7 differences between them of over 0.2 eV (0.61 on average) were 25% off, and 100% had the right sign. So rev-vdW-DF2 missed our pass mark (0.2 eV and 25%, with differences under 50% off and 85% right in sign). Trends between faces are barely tested. No measured case had a halogen, a precursor or a large ligand, or was on Mo or a compound."], "this_network": {"fragments": 95, "steps": {"with a saddle": 139, "with no saddle on their lowest proposed path": 2, "with an estimated top": 2, "dropped, since a fragment of theirs falls apart by itself": 1}, "layers": 20}, "how_steps_are_given": "Each functional's list is the reaction energy and the barrier (electronic, in eV), and log10 of the rate constant per second at 200, 300 and 400 °C. All are for the bare face, and count from reactants that lie apart, so crowding changes them. A rate is the constant times each reactant's coverage, and a landing's is for one site at its dose's pressure. The bonds and the prefactor are rev-vdW-DF2's, and the prefactor goes with the electronic barrier at 300 °C. The lists of fastest steps rank only scissions, chosen transfers and desorption, and not additions or most other reverse steps, which may be faster.", "cycle": {"simulation": "rev-vdW-DF2's at 300 °C", "outcome": "self-limited growth, off the film's composition, with solid AlN favoured", "its last cycle's balance for each Ru atom, to two figures, without traces but with side reactions, which an endless supply of gas can make huge": "Ru(tmm)(CO)3(g) + 2.7 H2(g) → 0.99 Ru(s) + 0.66 CH3CHCH2(g) + 0.18 C2H4(g) + 3 CO(g) + 1.7 CH4(g)", "route": "One closed route along that cycle's net flows, for one unit of Ru. Others run beside it, so its net reaction needn't be the balance. On balance this route takes up no Al(N(CH3)2)3.", "net": {"reaction": "Ru(tmm)(CO)3(g) + 5 H2(g) → Ru(s) + 3 CO(g) + 4 CH4(g)", "electronic energy, and free energy at 200, 300 and 400 °C with each gas at 1 bar, in eV": {"rev-vdW-DF2": [-2.02, -2.51, -2.74, -2.93], "r²SCAN+rVV10": [-2.33, -2.83, -3.05, -3.25], "optB88-vdW": [-2.04, -2.54, -2.76, -2.96], "RPBE": [-2.65, -3.14, -3.37, -3.56]}, "agreement": "The functionals agree on the sign at 300 °C, where they differ by up to 0.63 eV, or 21% of its mean size.", "by_other_methods": {"about": "Enthalpy at 298 K, partly from measurement. The gases and the solid's free atoms are in each method, in Gaussians, with rev-vdW-DF2's vibrations. The atoms condense by their elements' measured enthalpies of sublimation (CRC Handbook, 2000), and a compound forms from its elements in rev-vdW-DF2. It has no spin–orbit coupling, whose lowering of a heavy atom would put deposition further downhill. No rate or simulation uses it. Against the tabulated enthalpies of 12 reductions of gaseous halides and oxides by H₂, the mean absolute error was 0.46 eV (20% of the mean size) in ωB97M-V, 0.55 (23%) in ωB97M(2) and 0.35 (15%) in CCSD(T). So ωB97M-V missed our pass mark (0.5 eV and 15%). On the 26 reactions by which the slabs' methods were checked, the mean absolute error was 0.72 eV (21% of the mean size) in ωB97M-V, 0.85 (25%) in ωB97M(2) and 0.32 (9.4%) in CCSD(T). On the 3 that burn ligands, the mean absolute error was 1.68 eV (2.7% of the mean size) in ωB97M-V, 1.68 (2.7%) in ωB97M(2) and 0.32 (2.1%) in CCSD(T) (on the 1 that gave a value). No scored case had Rh or Ir.", "enthalpy_at_25_°C_eV": {"CCSD(T)": -2.52, "ωB97M-V": -3.2, "ωB97M(2)": -2.26}}}, "doses": [{"dose": "Ru(tmm)(CO)3", "sum": "Ru(tmm)(CO)3(g) → Ru(s) + 4/3 CCC* + 3 CO(g) + 3 H2(g)", "steps": [{"step": "Ru(tmm)(CO)3(g) → Ru(tmm)(CO)3*", "rev-vdW-DF2": [-3.09, 0.0, 3.7, 3.7, 3.6], "r²SCAN+rVV10": [-3.51, 0.0, 3.7, 3.7, 3.6], "optB88-vdW": [-2.9, 0.0, 3.7, 3.7, 3.6], "RPBE": [-0.92, 0.0, 3.7, 3.7, 3.6]}, {"step": "Ru(tmm)(CO)3* → Ru(CH2C(CH)CH2)(CO)3* + H*", "rev-vdW-DF2": [-1.48, 10.9, 11.3, 11.5], "r²SCAN+rVV10": [-1.9, 0.23, 11.6, 11.8, 12.0], "optB88-vdW": [-1.26, 0.4, 9.8, 10.3, 10.7], "RPBE": [-0.95, 0.43, 9.4, 10.0, 10.4], "bonds_at_the_saddle": "C–H 1.58 Å", "log10_prefactor": 13.8}, {"step": "Ru(CH2C(CH)CH2)(CO)3* → Ru(CO)3* + CH2C(CH)CH2*", "rev-vdW-DF2": [0.38, 0.73, 5.6, 6.9, 7.9], "r²SCAN+rVV10": [0.34, 0.75, 5.4, 6.7, 7.7], "optB88-vdW": [0.39, 0.7, 6.0, 7.2, 8.1], "RPBE": [0.21, 0.66, 6.4, 7.6, 8.4], "bonds_at_the_saddle": "Ru–C 2.62 Å", "log10_prefactor": 13.4}, {"step": "Ru(CO)3* → Ru(CO)2* + CO*", "rev-vdW-DF2": [-0.23, 0.09, 11.9, 12.0, 12.2], "r²SCAN+rVV10": [-0.16, 0.09, 11.8, 12.0, 12.1], "optB88-vdW": [-0.3, 0.06, 12.2, 12.3, 12.4], "RPBE": [-0.45, 0.07, 12.0, 12.1, 12.2], "bonds_at_the_saddle": "Ru–C 2.35 Å", "log10_prefactor": 12.8}, {"step": "CH2C(CH)CH2* → CH2C(C)CH2* + H*", "rev-vdW-DF2": [-0.03, 0.58, 7.7, 8.6, 9.3], "r²SCAN+rVV10": [-0.12, 0.63, 7.2, 8.2, 9.0], "optB88-vdW": [0.02, 0.63, 7.2, 8.2, 9.0], "RPBE": [0.0, 0.66, 6.8, 7.9, 8.7], "bonds_at_the_saddle": "C–H 1.61 Å", "log10_prefactor": 13.8}, {"step": "CH2C(C)CH2* → CH2C(C)CH* + H*", "rev-vdW-DF2": [-0.04, 0.67, 7.3, 8.3, 9.0], "r²SCAN+rVV10": [-0.18, 0.65, 7.5, 8.4, 9.1], "optB88-vdW": [0.03, 0.74, 6.4, 7.6, 8.4], "RPBE": [0.02, 0.75, 6.4, 7.5, 8.4], "bonds_at_the_saddle": "C–H 1.60 Å", "log10_prefactor": 14.1}, {"step": "CH2C(C)CH* → CH2CC* + CH*", "rev-vdW-DF2": [-0.52, 0.44, 9.0, 9.8, 10.3], "r²SCAN+rVV10": [-0.57, 0.44, 9.1, 9.8, 10.4], "optB88-vdW": [-0.52, 0.44, 9.0, 9.8, 10.3], "RPBE": [-0.52, 0.48, 8.6, 9.5, 10.1], "bonds_at_the_saddle": "C–C 2.02 Å", "log10_prefactor": 13.7}, {"step": "Ru(CO)2* → Ru(CO)* + CO*", "rev-vdW-DF2": [0.37, 0.37, 9.3, 10.0, 10.5], "r²SCAN+rVV10": [0.47, 0.47, 8.8, 9.6, 10.2], "optB88-vdW": [0.3, 0.3, 10.0, 10.6, 11.0], "RPBE": [0.12, 0.19, 11.2, 11.6, 11.9], "bonds_at_the_saddle": "Ru–C 3.16 Å", "log10_prefactor": 13.3}, {"step": "CH2CC* → CHCC* + H*", "rev-vdW-DF2": [-0.17, 0.47, 9.0, 9.7, 10.1], "r²SCAN+rVV10": [-0.34, 0.41, 9.6, 10.2, 10.6], "optB88-vdW": [-0.1, 0.55, 8.1, 8.9, 9.5], "RPBE": [-0.06, 0.56, 8.0, 8.9, 9.4], "bonds_at_the_saddle": "C–H 1.52 Å", "log10_prefactor": 13.8}, {"step": "CHCC* → CCC* + H*", "rev-vdW-DF2": [0.17, 0.91, 4.9, 6.4, 7.4], "r²SCAN+rVV10": [0.06, 0.89, 5.1, 6.6, 7.6], "optB88-vdW": [0.23, 0.98, 4.1, 5.7, 6.9], "RPBE": [0.24, 0.98, 4.1, 5.8, 6.9], "bonds_at_the_saddle": "C–H 1.55 Å", "log10_prefactor": 14.4}, {"step": "Ru(CO)* → Ru* + CO*", "note": "Its lowest proposed path had no saddle. Any further barrier is the height of a pose on that path over the lowest one.", "rev-vdW-DF2": [-0.49, 0.0, 13.0, 13.1, 13.1], "r²SCAN+rVV10": [-0.41, 0.0, 13.0, 13.1, 13.1], "optB88-vdW": [-0.53, 0.0, 13.0, 13.1, 13.1], "RPBE": [-0.58, 0.0, 13.0, 13.1, 13.1], "log10_prefactor": 13.1}, {"step": "CO* → CO(g)", "times": "3", "rev-vdW-DF2": [2.26, 2.26, -7.7, -3.7, -0.9], "r²SCAN+rVV10": [2.42, 2.42, -9.4, -5.1, -2.1], "optB88-vdW": [2.2, 2.2, -7.1, -3.2, -0.5], "RPBE": [1.9, 1.9, -3.9, -0.5, 1.8], "log10_prefactor": 16.2}, {"step": "CH* → C* + H*", "times": "1/3", "rev-vdW-DF2": [-0.02, 0.95, 4.3, 5.9, 7.0], "r²SCAN+rVV10": [-0.11, 0.96, 4.2, 5.8, 6.9], "optB88-vdW": [0.02, 1.0, 3.8, 5.5, 6.6], "RPBE": [0.03, 1.01, 3.7, 5.4, 6.6], "bonds_at_the_saddle": "C–H 1.61 Å", "log10_prefactor": 14.3}, {"step": "2 CH* → C2H2*", "times": "1/3", "rev-vdW-DF2": [0.08, 1.38, -2.6, 0.0, 1.8], "r²SCAN+rVV10": [0.22, 1.51, -4.0, -1.2, 0.8], "optB88-vdW": [0.03, 1.34, -2.1, 0.4, 2.2], "RPBE": [0.1, 1.41, -2.9, -0.3, 1.6], "bonds_at_the_saddle": "C–C 2.08 Å", "log10_prefactor": 12.1}, {"step": "C2H2* → CHC* + H*", "times": "1/3", "rev-vdW-DF2": [0.31, 1.27, 2.0, 4.1, 5.7], "r²SCAN+rVV10": [0.24, 1.32, 1.4, 3.6, 5.2], "optB88-vdW": [0.33, 1.31, 1.5, 3.7, 5.3], "RPBE": [0.37, 1.26, 2.1, 4.2, 5.7], "bonds_at_the_saddle": "C–H 1.53 Å", "log10_prefactor": 15.3}, {"step": "CHC* → C2* + H*", "times": "1/3", "rev-vdW-DF2": [0.3, 1.2, 2.0, 4.0, 5.5], "r²SCAN+rVV10": [0.21, 1.2, 2.0, 4.0, 5.5], "optB88-vdW": [0.31, 1.24, 1.6, 3.7, 5.2], "RPBE": [0.38, 1.21, 2.0, 4.0, 5.5], "bonds_at_the_saddle": "C–H 1.50 Å", "log10_prefactor": 14.6}, {"step": "C2* + C* → CCC*", "times": "1/3", "rev-vdW-DF2": [0.3, 1.3, -0.9, 1.5, 3.2], "r²SCAN+rVV10": [0.37, 1.39, -1.9, 0.7, 2.5], "optB88-vdW": [0.32, 1.32, -1.2, 1.3, 3.0], "RPBE": [0.2, 1.22, -0.1, 2.1, 3.7], "bonds_at_the_saddle": "C–C 1.98 Å", "log10_prefactor": 12.9}, {"step": "2 H* → H2*, with no saddle by assumption", "times": "3", "note": "Many starts of H2* fell apart as they relaxed on the learned potential PET-MAD, so the simulation lets it split and rejoin with no saddle, beside any path that has one. DFT didn't test that.", "reaction_energy_eV": {"rev-vdW-DF2": 0.52, "r²SCAN+rVV10": 0.66, "optB88-vdW": 0.5, "RPBE": 0.49}}, {"step": "H2* → H2(g)", "times": "3", "rev-vdW-DF2": [0.78, 0.78, 6.4, 7.8, 8.7], "r²SCAN+rVV10": [0.94, 0.94, 4.7, 6.4, 7.5], "optB88-vdW": [0.69, 0.69, 7.4, 8.6, 9.4], "RPBE": [0.56, 0.56, 8.7, 9.7, 10.4], "log10_prefactor": 14.7}, {"step": "Ru* → Ru(s)", "reaction_energy_eV": {"rev-vdW-DF2": -1.53, "r²SCAN+rVV10": -1.58, "optB88-vdW": -1.46, "RPBE": -1.42}}]}, {"dose": "H2", "sum": "4/3 CCC* + 8 H2(g) → 4 CH4(g)", "steps": [{"step": "H2(g) → H2*", "times": "8", "rev-vdW-DF2": [-0.78, 0.0, 5.8, 5.7, 5.7], "r²SCAN+rVV10": [-0.94, 0.0, 5.8, 5.7, 5.7], "optB88-vdW": [-0.69, 0.0, 5.8, 5.7, 5.7], "RPBE": [-0.56, 0.0, 5.8, 5.7, 5.7]}, {"step": "H2* → 2 H*, with no saddle by assumption", "times": "8", "note": "Many starts of H2* fell apart as they relaxed on the learned potential PET-MAD, so the simulation lets it split and rejoin with no saddle, beside any path that has one. DFT didn't test that.", "reaction_energy_eV": {"rev-vdW-DF2": -0.52, "r²SCAN+rVV10": -0.66, "optB88-vdW": -0.5, "RPBE": -0.49}}, {"step": "CCC* + H* → CHCC*", "times": "4/3", "rev-vdW-DF2": [-0.17, 0.74, 5.5, 6.9, 7.9], "r²SCAN+rVV10": [-0.06, 0.83, 4.5, 6.1, 7.2], "optB88-vdW": [-0.23, 0.75, 5.4, 6.8, 7.8], "RPBE": [-0.24, 0.74, 5.5, 6.9, 7.9], "bonds_at_the_saddle": "C–H 1.55 Å", "log10_prefactor": 13.4}, {"step": "CHCC* + H* → CH2CC*", "times": "4/3", "rev-vdW-DF2": [0.17, 0.64, 6.0, 7.3, 8.1], "r²SCAN+rVV10": [0.34, 0.75, 4.9, 6.3, 7.3], "optB88-vdW": [0.1, 0.65, 5.9, 7.2, 8.1], "RPBE": [0.06, 0.63, 6.2, 7.4, 8.3], "bonds_at_the_saddle": "C–H 1.52 Å", "log10_prefactor": 12.9}, {"step": "CH2CC* + H* → CH3CC*", "times": "4/3", "rev-vdW-DF2": [-0.13, 0.63, 6.2, 7.5, 8.3], "r²SCAN+rVV10": [-0.04, 0.66, 6.0, 7.2, 8.1], "optB88-vdW": [-0.2, 0.65, 6.0, 7.3, 8.2], "RPBE": [-0.21, 0.61, 6.5, 7.7, 8.5], "bonds_at_the_saddle": "C–H 1.61 Å", "log10_prefactor": 13.0}, {"step": "CH3CC* + H* → CH3CCH*", "times": "4/3", "rev-vdW-DF2": [-0.25, 0.81, 5.9, 7.4, 8.5], "r²SCAN+rVV10": [-0.18, 0.96, 4.3, 6.1, 7.4], "optB88-vdW": [-0.28, 0.82, 5.8, 7.3, 8.4], "RPBE": [-0.3, 0.61, 8.1, 9.2, 10.0], "bonds_at_the_saddle": "C–H 1.48 Å", "log10_prefactor": 14.5}, {"step": "CH3CCH* → CH2CCH* + H*", "times": "4/3", "rev-vdW-DF2": [0.31, 0.88, 4.9, 6.4, 7.4], "r²SCAN+rVV10": [0.26, 0.85, 5.2, 6.6, 7.6], "optB88-vdW": [0.38, 0.96, 4.1, 5.6, 6.7], "RPBE": [0.39, 0.94, 4.3, 5.8, 6.9], "bonds_at_the_saddle": "C–H 1.64 Å", "log10_prefactor": 14.1}, {"step": "CH2CCH* → CH2C* + CH*", "times": "4/3", "rev-vdW-DF2": [-0.42, 0.94, 3.5, 5.2, 6.4], "r²SCAN+rVV10": [-0.57, 0.91, 3.8, 5.5, 6.6], "optB88-vdW": [-0.36, 0.91, 3.8, 5.4, 6.6], "RPBE": [-0.4, 0.99, 3.0, 4.7, 6.0], "bonds_at_the_saddle": "C–C 1.88 Å", "log10_prefactor": 13.4}, {"step": "CH2C* → CHC* + H*", "times": "4/3", "rev-vdW-DF2": [-0.1, 0.77, 6.5, 7.8, 8.6], "r²SCAN+rVV10": [-0.23, 0.76, 6.6, 7.8, 8.7], "optB88-vdW": [-0.06, 0.8, 6.1, 7.5, 8.4], "RPBE": [0.09, 0.78, 6.4, 7.6, 8.5], "bonds_at_the_saddle": "C–H 1.54 Å", "log10_prefactor": 14.5}, {"step": "CHC* + H* → C2H2*", "times": "4/3", "rev-vdW-DF2": [-0.31, 0.96, 3.9, 5.7, 6.9], "r²SCAN+rVV10": [-0.24, 1.09, 2.5, 4.5, 6.0], "optB88-vdW": [-0.33, 0.98, 3.7, 5.5, 6.8], "RPBE": [-0.37, 0.88, 4.7, 6.3, 7.5], "bonds_at_the_saddle": "C–H 1.53 Å", "log10_prefactor": 14.1}, {"step": "C2H2* → 2 CH*", "times": "4/3", "rev-vdW-DF2": [-0.08, 1.3, -0.2, 2.2, 3.8], "r²SCAN+rVV10": [-0.22, 1.3, -0.1, 2.2, 3.9], "optB88-vdW": [-0.03, 1.3, -0.2, 2.2, 3.8], "RPBE": [-0.1, 1.32, -0.3, 2.0, 3.7], "bonds_at_the_saddle": "C–C 2.08 Å", "log10_prefactor": 13.6}, {"step": "CH* + H* → CH2*", "times": "4", "rev-vdW-DF2": [0.67, 0.87, 3.7, 5.4, 6.5], "r²SCAN+rVV10": [0.82, 0.99, 2.4, 4.3, 5.6], "optB88-vdW": [0.6, 0.87, 3.8, 5.4, 6.6], "RPBE": [0.61, 0.85, 3.9, 5.6, 6.7], "bonds_at_the_saddle": "C–H 1.40 Å", "log10_prefactor": 13.1}, {"step": "CH2* + H* → CH3*", "times": "4", "rev-vdW-DF2": [0.27, 0.57, 6.8, 8.0, 8.7], "r²SCAN+rVV10": [0.37, 0.68, 5.6, 7.0, 7.9], "optB88-vdW": [0.24, 0.57, 6.8, 8.0, 8.7], "RPBE": [0.24, 0.55, 7.0, 8.1, 8.9], "bonds_at_the_saddle": "C–H 1.59 Å", "log10_prefactor": 13.0}, {"step": "CH3* + H* → CH4*", "times": "4", "rev-vdW-DF2": [0.2, 0.79, 5.4, 7.0, 8.2], "r²SCAN+rVV10": [0.37, 0.97, 3.5, 5.5, 6.8], "optB88-vdW": [0.04, 0.73, 6.1, 7.6, 8.7], "RPBE": [-0.13, 0.62, 7.3, 8.6, 9.5], "bonds_at_the_saddle": "C–H 1.55 Å", "log10_prefactor": 14.0}, {"step": "CH4* → CH4(g)", "times": "4", "rev-vdW-DF2": [0.2, 0.2, 11.3, 11.5, 11.6], "r²SCAN+rVV10": [0.25, 0.25, 10.7, 11.0, 11.2], "optB88-vdW": [0.22, 0.22, 11.0, 11.3, 11.4], "RPBE": [-0.13, 0.0, 13.0, 13.1, 13.1], "log10_prefactor": 13.2}]}]}, "competing_reactions": {"fastest_steps_of_each_reactant_and_ligand": {"Ru(tmm)(CO)3*": [{"step": "Ru(tmm)(CO)3* → Ru(tmm)(CO)2* + CO*", "rev-vdW-DF2": [-1.35, 0.0, 13.0, 13.1, 13.1], "r²SCAN+rVV10": [-1.64, 0.0, 13.0, 13.1, 13.1], "optB88-vdW": [-1.25, 0.0, 13.0, 13.1, 13.1], "RPBE": [-1.25, 0.0, 13.0, 13.1, 13.1], "bonds_at_the_saddle": "Ru–C 3.14 Å", "log10_prefactor": 13.1}, {"step": "Ru(tmm)(CO)3* → Ru(CO)3* + tmm*", "note": "Its top is the highest of several saddles.", "rev-vdW-DF2": [-1.09, 0.22, 11.1, 11.4, 11.6], "r²SCAN+rVV10": [-1.37, 0.12, 12.3, 12.3, 12.4], "optB88-vdW": [-0.96, 0.28, 10.6, 10.9, 11.2], "RPBE": [-0.86, 0.34, 9.8, 10.3, 10.7], "bonds_at_the_saddle": "Ru–C 2.21 Å", "log10_prefactor": 13.4}, {"step": "Ru(tmm)(CO)3* → Ru(CH2C(CH)CH2)(CO)3* + H*", "values": "as above"}, {"step": "Ru(tmm)(CO)3* → Ru(tmm)(CO)3(g)", "rev-vdW-DF2": [3.09, 3.09, -13.8, -8.1, -4.1], "r²SCAN+rVV10": [3.51, 3.51, -18.2, -11.7, -7.2], "optB88-vdW": [2.9, 2.9, -11.7, -6.3, -2.6], "RPBE": [0.92, 0.92, 9.4, 11.1, 12.2], "log10_prefactor": 19.2}], "Al(N(CH3)2)3*": [{"step": "Al(N(CH3)2)3* → Al(N(CH3)2)2* + N(CH3)2*", "rev-vdW-DF2": [0.28, 0.59, 7.0, 8.1, 8.9], "r²SCAN+rVV10": [0.33, 0.61, 6.7, 7.9, 8.8], "optB88-vdW": [0.34, 0.57, 7.2, 8.3, 9.1], "RPBE": [0.27, 0.41, 8.9, 9.7, 10.3], "bonds_at_the_saddle": "Al–N 2.25 Å", "log10_prefactor": 13.3}, {"step": "Al(N(CH3)2)3* → Al(N(CH3)2)3(g)", "rev-vdW-DF2": [2.96, 2.96, -11.1, -5.6, -1.8], "r²SCAN+rVV10": [3.32, 3.32, -14.9, -8.8, -4.5], "optB88-vdW": [2.93, 2.93, -10.8, -5.4, -1.6], "RPBE": [0.65, 0.65, 13.0, 13.1, 13.1], "log10_prefactor": 20.4}], "H2*": [{"step": "H2* → 2 H*", "rev-vdW-DF2": [-0.52, 0.02, 13.0, 13.1, 13.1], "r²SCAN+rVV10": [-0.66, 0.01, 13.0, 13.1, 13.1], "optB88-vdW": [-0.5, 0.03, 13.0, 13.1, 13.1], "RPBE": [-0.49, 0.02, 13.0, 13.1, 13.1], "bonds_at_the_saddle": "H–H 1.18 Å", "log10_prefactor": 13.2}, {"step": "H2* → H2(g)", "values": "as above"}], "tmm*": [{"step": "tmm* → CH2C(CH)CH2* + H*", "rev-vdW-DF2": [0.0, 0.51, 9.1, 9.7, 10.2], "r²SCAN+rVV10": [-0.18, 0.42, 10.1, 10.6, 10.9], "optB88-vdW": [0.09, 0.61, 8.0, 8.9, 9.5], "RPBE": [0.11, 0.62, 7.9, 8.8, 9.4], "bonds_at_the_saddle": "C–H 1.59 Å", "log10_prefactor": 14.2}], "CO*": [{"step": "CO* → C* + O*", "rev-vdW-DF2": [-0.01, 1.72, -5.9, -2.8, -0.6], "r²SCAN+rVV10": [-0.24, 1.76, -6.2, -3.1, -0.8], "optB88-vdW": [0.01, 1.74, -6.1, -3.0, -0.8], "RPBE": [0.45, 2.13, -10.2, -6.3, -3.6], "bonds_at_the_saddle": "C–O 1.71 Å", "log10_prefactor": 12.4}, {"step": "CO* → CO(g)", "values": "as above"}], "N(CH3)2*": [{"step": "N(CH3)2* → CH3NCH2* + H*", "rev-vdW-DF2": [-0.7, 0.27, 10.9, 11.3, 11.5], "r²SCAN+rVV10": [-0.88, 0.25, 11.2, 11.5, 11.7], "optB88-vdW": [-0.55, 0.36, 10.0, 10.5, 10.9], "RPBE": [-0.59, 0.33, 10.3, 10.7, 11.0], "bonds_at_the_saddle": "C–H 1.50 Å", "log10_prefactor": 13.7}]}, "the_precursor_alone": {"about": "One dose and purge of the precursor on the clean face at 400 °C, in rev-vdW-DF2's simulation.", "gases_given_off_less_taken_up_per_nm2": {"CO(g)": 12, "H2(g)": 12, "Ru(tmm)(CO)3(g)": -4.0}, "left_on_each_nm2": {"CCC*": 5.3, "Al*": 0.15}, "one_of_its_routes": "Ru(tmm)(CO)3(g) → Ru(s) + 4/3 CCC* + 3 CO(g) + 3 H2(g)", "steps": [{"step": "Ru(tmm)(CO)3(g) → Ru(tmm)(CO)3*", "values": "as above"}, {"step": "Ru(tmm)(CO)3* → Ru(tmm)(CO)2* + CO*", "values": "as above"}, {"step": "Ru(tmm)(CO)2* → Ru(tmm)(CO)* + CO*", "rev-vdW-DF2": [-0.28, 0.25, 10.3, 10.8, 11.1], "r²SCAN+rVV10": [-0.11, 9.9, 10.5, 10.8], "optB88-vdW": [-0.38, 0.22, 10.6, 11.0, 11.3], "RPBE": [-0.66, 0.23, 10.5, 11.0, 11.3], "bonds_at_the_saddle": "Ru–C 2.42 Å", "log10_prefactor": 13.0}, {"step": "Ru(tmm)(CO)* → Ru(tmm)* + CO*", "rev-vdW-DF2": [-0.2, 0.25, 9.9, 10.4, 10.7], "r²SCAN+rVV10": [-0.19, 0.21, 10.4, 10.8, 11.0], "optB88-vdW": [-0.2, 0.26, 9.9, 10.3, 10.7], "RPBE": [-0.26, 0.27, 9.7, 10.2, 10.6], "bonds_at_the_saddle": "Ru–C 2.86 Å", "log10_prefactor": 12.6}, {"step": "Ru(tmm)* → Ru(CH2C(CH)CH2)* + H*", "rev-vdW-DF2": [-0.18, 0.28, 11.2, 11.6, 11.8], "r²SCAN+rVV10": [-0.26, 11.1, 11.5, 11.7], "optB88-vdW": [-0.13, 0.33, 10.6, 11.1, 11.4], "RPBE": [-0.13, 0.32, 10.7, 11.2, 11.5], "bonds_at_the_saddle": "C–H 1.62 Å", "log10_prefactor": 14.0}, {"step": "Ru(CH2C(CH)CH2)* → Ru* + CH2C(CH)CH2*", "rev-vdW-DF2": [0.56, 1.03, 1.8, 3.7, 5.1], "r²SCAN+rVV10": [0.56, 1.11, 1.0, 3.1, 4.5], "optB88-vdW": [0.56, 1.02, 1.9, 3.8, 5.2], "RPBE": [0.63, 1.09, 1.1, 3.2, 4.6], "bonds_at_the_saddle": "Ru–C 3.01 Å", "log10_prefactor": 12.8}, {"step": "CH2C(CH)CH2* → CH2C(C)CH2* + H*", "values": "as above"}, {"step": "CH2C(C)CH2* → CH2C(C)CH* + H*", "values": "as above"}, {"step": "CH2C(C)CH* → CH2CC* + CH*", "values": "as above"}, {"step": "CH2CC* → CHCC* + H*", "values": "as above"}, {"step": "CHCC* → CCC* + H*", "values": "as above"}, {"step": "CO* → CO(g)", "times": "3", "values": "as above"}, {"step": "CH* → C* + H*", "times": "1/3", "values": "as above"}, {"step": "2 CH* → C2H2*", "times": "1/3", "values": "as above"}, {"step": "C2H2* → CHC* + H*", "times": "1/3", "values": "as above"}, {"step": "CHC* → C2* + H*", "times": "1/3", "values": "as above"}, {"step": "C2* + C* → CCC*", "times": "1/3", "values": "as above"}, {"step": "2 H* → H2*, with no saddle by assumption", "times": "3", "values": "as above"}, {"step": "H2* → H2(g)", "times": "3", "values": "as above"}, {"step": "Ru* → Ru(s)", "values": "as above"}]}, "by_thermodynamics": {"about": "Each reactant's most favourable overall reaction by itself or with the film, whatever its rate, among the calculated solids and this network's gases, by rev-vdW-DF2's free energy at 300 °C.", "Ru(tmm)(CO)3": {"reaction": "2 RuAl(s) + Ru(tmm)(CO)3(g) → Al2O3(s) + 3 Ru(s) + 11/2 C(s) + 3/2 CH4(g)", "electronic energy, and free energy at 200, 300 and 400 °C with each gas at 1 bar, in eV": {"rev-vdW-DF2": [-11.11, -10.55, -10.43, -10.3], "r²SCAN+rVV10": [-11.76, -11.2, -11.08, -10.95], "optB88-vdW": [-11.56, -11.0, -10.88, -10.75], "RPBE": [-7.97, -7.41, -7.29, -7.16]}, "agreement": "The functionals agree on the sign at 300 °C, where they differ by up to 3.79 eV, or 38% of its mean size."}, "Al(N(CH3)2)3": {"reaction": "4 RuAl(s) + [Al(N(CH3)2)3]2(g) → 6 AlN(s) + 4 Ru(s) + 3 C(s) + 9 CH4(g)", "electronic energy, and free energy at 200, 300 and 400 °C with each gas at 1 bar, in eV": {"rev-vdW-DF2": [-13.65, -18.98, -19.92, -20.84], "r²SCAN+rVV10": [-14.42, -19.75, -20.69, -21.61], "optB88-vdW": [-14.43, -19.76, -20.7, -21.62], "RPBE": [-12.83, -18.16, -19.1, -20.02]}, "agreement": "The functionals agree on the sign at 300 °C, where they differ by up to 1.60 eV, or 8% of its mean size."}, "H2": "none"}, "decomposition_in_the_gas": {"method": "Single points in Gaussian bases in our DFT code, on PBE0-D3(BJ) structures, for the single steps that a search with the learned potential OrbMol-v2 found likeliest. Saddles have transition-state theory's rates, and bonds that break without one a ceiling, from rejoining at every collision. The rates are for 10 Pa of the vapour in 100 Pa of N2, and are forward ones alone, so less is lost where the products rejoin. Surfaces, chains and routes of several steps aren't counted, and can be far faster. Against 5 measured rates of silanes' and aluminium alkyls' eliminations at high pressure, the rates were off by a mean factor of 18.1 in ωB97M-V, 19.8 in PBE0-D3(BJ) and 86.0 in r²SCAN-D4. As free-energy barriers, in ωB97M-V, 8 differences between them of over 0.2 eV (0.68 on average) were 29% off, and 100% had the right sign. So ωB97M-V missed our pass mark (tenfold, with differences under 50% off and 85% right in sign). No transition metal's rate was checked, nor the slowing at low pressure. These rates aren't in the simulation.", "Ru(tmm)(CO)3": {"fastest_at_400_°C": "Ru(tmm)(CO)3 → Ru(tmm)(CO)2 + CO", "log10 of a ceiling on the calculated channels' forward rate per second at 200, 300 and 400 °C": {"ωB97M-V": [-0.9, 2.5, 4.6], "PBE0-D3(BJ)": [-3.2, 0.6, 3.2], "r²SCAN-D4": [-3.7, 0.2, 2.9], "ωB97M(2)": [-2.6, 1.1, 3.6], "CCSD(T)": [-1.5, 2.0, 4.3]}}, "Al(N(CH3)2)3": {"fastest_at_400_°C": "Al(N(CH3)2)3 → AlH(N(CH3)2)2 + CH3NCH2", "doubts": ["These are the rates of the route through single Al(N(CH3)2)3 alone, and neither the vapour's rate nor a ceiling on it: at 300 °C it's mostly oligomers, which may decompose far faster by themselves.", "Some of these results are doubtful; see the notes after them."], "log10 of the calculated channels' forward rate per second at 200, 300 and 400 °C": {"ωB97M-V": [-10.5, -5.0, -1.2], "PBE0-D3(BJ)": [-9.6, -4.3, -0.5], "r²SCAN-D4": [-8.3, -3.2, 0.4], "ωB97M(2)": [-10.5, -5.0, -1.2], "CCSD(T)": [-10.8, -5.3, -1.4]}, "notes_on_the_results": {"doubts": ["The splitting of Al2(N(CH3)2)6 isn't counted as decomposition. In ωB97M-V, under 0.1% of the formula units in 10 Pa are single Al(N(CH3)2)3 at 100 °C, and 16.8% at 400 °C. The total lacks their reactions with each other, and the oligomers' own channels."]}}, "H2": {"fastest_at_400_°C": "H2 → 2 H", "log10 of a ceiling on the calculated channels' forward rate per second at 200, 300 and 400 °C": {"ωB97M-V": [-39.8, -31.6, -25.8], "PBE0-D3(BJ)": [-38.0, -30.1, -24.5], "r²SCAN-D4": [-39.4, -31.3, -25.6], "ωB97M(2)": [-39.8, -31.6, -25.8], "CCSD(T)": [-40.2, -31.9, -26.1]}}}}, "simulated_growth": {"about": "Simulated every 25 °C. Growth is the metal's atoms a nm² in the last cycle, and counts from 0.15. It's unlimited, as in chemical vapour deposition, if it's over 30 or if a dose of the precursor by itself still deposits over a quarter as much after 200 to 1,900 s of it, on the shared steps, which lack any traps or routes that this cycle's add. That deposit may then still be changing, by tenfold or more. What one reactant deposits otherwise is named at about that share, and etching is a net loss of the metal. Such rates assume an endless supply of gas. Self-limited growth needn't be saturated, since the cycle may clear the residues that stop a reactant by itself. A window is where growth is self-limited, the metal's share of the deposit is within 9 at.% of the film's, the precursor doesn't go on depositing with its residues, and no foreign solid is named. One is named only if it's favoured at the end of every dose (in unlimited growth, of the precursor's), among the elements and the incomplete set of compounds, nearly all binary, that were calculated. The face also has to hold over one atom a nm² of each of its foreign elements, even if only in whole ligands, so a solid may be favoured within a window too. Of several, the one that gains most for each of its atoms is named, though another may be more stable. All four functionals put every checked deposition from a halide, a carbonyl or RuO4 too far uphill, by about half of its enthalpy's mean size, so a lack of growth, or etching, may be false even where they agree.", "doubt": "The precursor's carbon has no sink in the model's main runs, so any that stays shuts the face, and limits the growth by assumption. A lack of deposition by the precursor alone, or a window's upper end, is therefore no sign that it's stable. In the other limit, if its carbon can also become graphite with no barrier, which may be too easy, the precursor alone first goes on depositing at 150 °C in rev-vdW-DF2. Only bare C atoms and chains become graphite, so any other fragments can jam the face, and delay that by over 100 K.", "rev-vdW-DF2": {"outcomes": {"50 to 125 °C": "no growth of RuAl, with solid Al2O3 favoured", "150 to 175 °C": "no growth of RuAl, with solid AlN favoured", "200 to 400 °C": "self-limited growth, off the film's composition, with solid AlN favoured", "425 to 525 °C": "self-limited growth, off the film's composition", "550 °C": "self-limited growth", "575 to 600 °C": "self-limited growth, off the film's composition; a dose converts or removes nearly all of the main solid within reach, so the amounts may depend on that assumed depth", "625 °C": "self-limited growth, off the film's composition", "650 °C": "self-limited growth, off the film's composition; a dose converts or removes nearly all of the main solid within reach, so the amounts may depend on that assumed depth"}, "°C": [100, 150, 200, 250, 300, 350, 400], "Ru in a cycle": [0.0096, 0.026, 0.18, 3.0, 3.7, 3.7, 3.6], "Al in a cycle": [0.0057, 0.026, 0, 0, 0.019, 0.096, 0.25], "Ru from the precursor alone, with no sink for its carbon": [0.011, 0, 0, 0, 0, 0, 0], "Ru from the precursor alone, if its residues can form solids, and its carbon graphite, with no barrier": [0.015, 0.33, 9.9, 170, 1400, 7600, 36000], "still_changing_in_the_last_cycle": "50 °C", "C left in broken ligands by its first dose": [6.3, 6.4, 16, 16, 16, 16, 16], "at_175_°C_where_the_cycles_give_no_growth": {"left_on_each_nm2": {"CCC*": 4.2, "N*": 4.0, "CHCC*": 0.93, "H*": 0.78}, "most_limiting_step": "CH2CCH* → CH2C* + CH*, in the dose and purge of H2. Its barrier on the bare face is 0.94 eV. Made ten times faster both ways, it raises the growth a few cycles later from 0.053 to 0.088, the most of 24 tried that pile up no residue. Over the last 20 of 200 more cycles the mean growth is 0.088 with that haste, and 0.053 without."}}, "r²SCAN+rVV10": {"outcomes": {"50 to 150 °C": "no growth of RuAl, with solid Al2O3 favoured", "175 to 225 °C": "no growth of RuAl, with solid AlN favoured", "250 to 525 °C": "self-limited growth, off the film's composition, with solid AlN favoured", "550 °C": "self-limited growth, off the film's composition", "575 °C": "self-limited growth", "600 °C": "self-limited growth; a dose converts or removes nearly all of the main solid within reach, so the amounts may depend on that assumed depth", "625 °C": "self-limited growth, off the film's composition", "650 °C": "self-limited growth, off the film's composition; a dose converts or removes nearly all of the main solid within reach, so the amounts may depend on that assumed depth"}, "°C": [100, 150, 200, 250, 300, 350, 400], "Ru in a cycle": [0.006, 0.075, 0.046, 0.47, 3.5, 3.6, 3.6], "Al in a cycle": [0, 0.053, 0, 0, 0, 0.011, 0.037], "Ru from the precursor alone, with no sink for its carbon": [0, 0.015, 0, 0, 0, 0, 0], "Ru from the precursor alone, if its residues can form solids, and its carbon graphite, with no barrier": [0.018, 0.19, 2.1, 41, 550, 4300, 19000], "C left in broken ligands by its first dose": [6.8, 6.5, 9.1, 16, 16, 16, 16], "at_225_°C_where_the_cycles_give_no_growth": {"left_on_each_nm2": {"H*": 5.0, "CCC*": 4.5, "N*": 4.0, "CHCC*": 0.52}, "most_limiting_step": "CH2CCH* → CH2C* + CH*, in the dose and purge of H2. Its barrier on the bare face is 0.91 eV. Made ten times faster both ways, it raises the growth a few cycles later from 0.1 to 0.3, the most of 22 tried that pile up no residue. Over the last 20 of 200 more cycles the mean growth is 0.3 with that haste, and 0.1 without."}}, "optB88-vdW": {"outcomes": {"50 to 125 °C": "no growth of RuAl, with solid Al2O3 favoured", "150 to 175 °C": "no growth of RuAl, with solid AlN favoured", "200 to 375 °C": "self-limited growth, off the film's composition, with solid AlN favoured", "400 °C": "self-limited growth, off the film's composition", "425 to 525 °C": "self-limited growth, off the film's composition, with solid C favoured", "550 to 600 °C": "self-limited growth, with solid C favoured", "625 to 650 °C": "self-limited growth, with solid C favoured; a dose converts or removes nearly all of the main solid within reach, so the amounts may depend on that assumed depth"}, "°C": [100, 150, 200, 250, 300, 350, 400], "Ru in a cycle": [0.0088, 0.061, 0.57, 3.6, 3.8, 3.8, 3.7], "Al in a cycle": [0.0074, 0.061, 0, 0.0056, 0.025, 0.15, 0.38], "Ru from the precursor alone, with no sink for its carbon": [0, 0, 0, 0, 0, 0, 0], "Ru from the precursor alone, if its residues can form solids, and its carbon graphite, with no barrier": [0.0054, 0.37, 11, 150, 1400, 10000, 40000], "C left in broken ligands by its first dose": [5.4, 6.8, 16, 16, 16, 16, 16], "at_175_°C_where_the_cycles_give_no_growth": {"left_on_each_nm2": {"CCC*": 4.0, "N*": 4.0, "CHCC*": 0.96, "H*": 0.17}, "most_limiting_step": "CH3CHCH2* → CH3CHCH2(g), in the dose and purge of H2. Its barrier on the bare face is 1.27 eV. Made ten times faster both ways, it raises the growth a few cycles later from 0.12 to 0.29, the most of 23 tried that pile up no residue. Over the last 20 of 200 more cycles the mean growth is 0.29 with that haste, and 0.12 without."}}, "RPBE": {"outcomes": {"50 °C": "no growth of RuAl, with solid C favoured", "75 to 100 °C": "no growth of RuAl, with solid Al2O3 favoured", "125 to 175 °C": "self-limited growth, off the film's composition, with solid Al2O3 favoured", "200 to 450 °C": "self-limited growth, off the film's composition, with solid C favoured", "475 to 650 °C": "self-limited growth, off the film's composition"}, "°C": [100, 150, 200, 250, 300, 350, 400], "Ru in a cycle": [0.058, 0.43, 0.62, 0.69, 0.51, 0.36, 0.3], "Al in a cycle": [0, 0, 0, 0, 0, 0, 0.006], "Ru from the precursor alone, with no sink for its carbon": [0.017, 0, 0, 0, 0.0062, 0.0097, 0], "Ru from the precursor alone, if its residues can form solids, and its carbon graphite, with no barrier": [0.021, 0.26, 1.2, 7.1, 44, 220, 910], "C left in broken ligands by its first dose": [5.1, 5.4, 6.4, 8.5, 6.3, 4.8, 4.5], "at_100_°C_where_the_cycles_give_no_growth": {"left_on_each_nm2": {"CO*": 7.0, "H*": 0.24, "CCC*": 0.14, "CHCC*": 0.12}, "most_limiting_step": "CO* → CO(g), in the dose and purge of Al(N(CH3)2)3. Its barrier on the bare face is 1.90 eV. Made ten times faster both ways, it raises the growth a few cycles later from 0.058 to 0.18, the most of 23 tried that pile up no residue. Over the last 20 of 200 more cycles the mean growth is 0.18 with that haste, and 0.058 without."}}, "rev-vdW-DF2, if every adsorbate crowds every other": {"50 to 125 °C": "no growth of RuAl, with solid Al2O3 favoured", "150 to 200 °C": "self-limited growth, off the film's composition, with solid Al2O3 favoured", "225 to 400 °C": "self-limited growth, off the film's composition", "425 °C": "self-limited growth, off the film's composition, with solid C favoured", "450 to 650 °C": "self-limited growth, off the film's composition"}}, "one_simulated_cycle": {"about": "Cycle 77 of rev-vdW-DF2's simulation at 300 °C, on each nm². Only the largest amounts are given.", "doses": [{"dose": "Ru(tmm)(CO)3", "gases_given_off_less_taken_up": {"CO(g)": 11, "H2(g)": 11, "Ru(tmm)(CO)3(g)": -3.7, "HCN(g)": 0.0068}, "left_after_its_purge": {"CCC*": 5.3, "N*": 4.0}, "change_in_solids": {"Ru(s)": 3.7}}, {"dose": "Al(N(CH3)2)3", "gases_given_off_less_taken_up": {"H2(g)": 0.036, "CH3NCH2(g)": 0.031, "[Al(N(CH3)2)3]2(g)": -0.01, "HCN(g)": 0.01}, "left_after_its_purge": {"CCC*": 5.3, "N*": 4.0}, "change_in_solids": {}}, {"dose": "H2", "gases_given_off_less_taken_up": {"H2(g)": -21, "CH4(g)": 6.2, "CH3CHCH2(g)": 2.4, "C2H4(g)": 0.65, "HCN(g)": 0.0061, "CH3CCH(g)": 0.0056}, "left_after_its_purge": {"N*": 4.0, "C*": 1.1}, "change_in_solids": {}}]}, "simulated_window_up_to_400_°C": {"rev-vdW-DF2": "none", "r²SCAN+rVV10": "none", "optB88-vdW": "none", "RPBE": "none", "agreement": "No functional has one.", "rev-vdW-DF2, if every adsorbate crowds every other": "none", "self-limited growth, without the window's other conditions": {"rev-vdW-DF2": "200 to 400 °C", "r²SCAN+rVV10": "250 to 400 °C", "optB88-vdW": "200 to 400 °C", "RPBE": "125 to 400 °C"}}}